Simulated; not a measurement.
{"formula": "Co4Ga3Ge", "space_group": "P4/mmm", "property": "surface energy and work function", "of": {"face": "(1 0 0)", "termination": "half a plane of Co, with Ga3Ge at 1.44 Å beneath it as cut"}, "method": {"name": "r²SCAN on a slab", "program": "dft", "known_error": "In our r²SCAN tests on four faces of Fe and Ni, work functions were 0.25 to 1.0 eV too low, and Fe's mean surface energy matched measurement; other magnets' are untested."}, "notes": ["The slab was started in the crystal's magnetic order, and no other was tried at the face.", "The surface stress is rough: in our test on one face of a metal, it went from 0.8 to 1.9 N/m with the mesh and the thickness.", "The moments are sizes, for each element's outermost atoms, however deep those lie. Each is within a sphere whose radius is about 0.4 of its atom's shortest bond, so a change in that bond at the face changes the value by that alone.", "The cut leaves half of one plane on each side, and a face that ends in a whole plane can have very different values.", "The cut breaks 36.7 Co–Ga (2.47 to 2.52 Å), 24.5 Co–Co (2.78 to 2.91 Å), 12.2 Co–Ge (2.45 to 2.47 Å) and 9.2 Ga–Ga (2.87 Å) bonds per nm², for the two new faces together.", "The slab is bare and stoichiometric. A learned potential (PET-OMat) chose its cut and starting positions, from which r²SCAN relaxed it. A reconstruction may have been missed, and no other thickness was tried.", "The remaining notes are on the crystal's structure and ground state.", "r²SCAN puts the magnetic metals Cr, Fe and Co too low in energy beside many of their compounds, so one that has been made can seem unstable, most of all where that element is among its competing phases.", "r²SCAN can give a metal moments that are too large, or that the real one lacks, and can choose the wrong order."], "caution": "The crystal's structure or ground state is in some doubt; see the notes after the results.", "values": {"surface_energy_J_per_m2": 1.96, "work_function_eV": 4.37, "tensile_surface_stress_averaged_over_directions_N_per_m": 1.2, "outer_atoms_move_out_from_slab_middle_A": {"Co": -0.21}, "moment_within_spheres_of_topmost_atoms_μB": {"Co": 1.57}, "their_moment_within_spheres_in_the_crystal_μB": {"Co": 0.81}}, "structure": {"cell": {"a": 2.87, "c": 11.392}, "sites": [["Co", "2g", 0, 0, 0.1241], ["Co", "2g", 0, 0, 0.3782], ["Ga", "1c", 0.5, 0.5, 0], ["Ga", "2h", 0.5, 0.5, 0.2476], ["Ge", "1d", 0.5, 0.5, 0.5]], "relaxed_in": "r²SCAN", "starting_structure": "a calculated one from the Alexandria database", "slab": {"atoms": 32, "thickness_A": 11.5, "surface_cell": {"a": 2.87, "b": 11.39, "gamma": 90.0}}}, "ground_state": {"method": "r²SCAN", "program": "dft", "energy_above_hull_meV_per_atom": 52, "magnetic_order": "ferrimagnetic", "kind_of_order_is_decided_in_this_method": false}, "notes_on_the_results": {"notes": ["The remaining notes are on the crystal's structure and ground state.", "The magnetic order is undecided, since the lowest states are too close to rank with confidence.", "In its magnetic order, a distortion shifts atoms by up to 0.01 Å, which is averaged out in the structure that is given."]}, "run_times": {"this_property": ["The learned potential PET-OMat, first guess at the structure, which DFT may not use (8 atoms): 9 s on 4 vCPUs (AMD EPYC).", "The learned potential PET-OMat, screening and relaxations of candidate slabs, 3 runs (at most 96 atoms): from 28 s (1 face) to 3.3 min (15 faces) on 16 vCPUs (AMD EPYC), summing to 4.4 min.", "r²SCAN relaxation in a fixed cell, 4 runs (spin-polarised, cell with vacuum): from 33 s (16 atoms, 81 k-points, 4 steps) to 4.0 min (48 atoms, 36 k-points, 6 steps) on 16 vCPUs (AMD EPYC), summing to 8.3 min.", "r²SCAN single point, 6 runs (spin-polarised): from 34 s (16 atoms, 196 k-points, cell with vacuum) to 4.9 min (48 atoms, 70 k-points, cell with vacuum) on 16 vCPUs (AMD EPYC), summing to 10 min.", "Together these used 6.2 vCPU-hours.", "These runs were for 3 cuts of its faces together."]}}